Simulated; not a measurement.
{"material": "amorphous Si₀.₇Al₀.₃O₀.₇₄N₀.₇₄ on SiGe₃", "family": "amorphous insulators on silicon, germanium and other cubic channels", "design": {"channel": "SiGe3", "host": "Si", "guest": "Al", "share": 0.3, "nitrogen": 0.5}, "what": "one periodic stack of amorphous Si₀.₇Al₀.₃O₀.₇₄N₀.₇₄ and SiGe₃(001), with two interfaces", "formula": "Al19Ge64N53O53Si68", "method": "A stack is periodic, with two abrupt interfaces on SiGe₃(001), and has no native oxide, interlayer, hydrogen or fixed charge. The insulator has just enough extra anions to take the electrons of the faces' cut bonds. The channel is an unstrained, ordered cell of eight atoms, and not a random alloy. The insulator was melted and quenched between the faces by the learned potential PET-MAD, with every mass set to 25 u, under restraints that keep the channel whole, its back bonds free of anions, the anions apart and the film unpolarised. Then r²SCAN relaxed it for up to about eight steps at one k-point, with the channel's inner planes held, and lined up the two sides by the potentials at their atoms. The insulator's edges are medians over 6 cells of the glass alone, which PET-MAD quenched and r²SCAN relaxed. They are from PBE0 with 1/ε∞ of exact exchange, in one snapshot of PET-MAD's zero-point and 300 K vibrations. The channel's edges are HSE06's at r²SCAN's lattice, with the valence edge raised as spin–orbit coupling raises r²SCAN's. The code is our DFT code, but for the channel's lattice and spin–orbit shift and the glass's ε∞, which are VASP's.", "check_against_measurements": {"summary": "This method failed its check, against internal photoemission from one group on 12 channels and photoemission from seven groups on silicon. Between channels, a change in the insulator's conduction edge over the channel's valence edge was 0.68 eV off (root mean square), where 0.5 was allowed and predicting no change gives 0.70. A change of insulator was 0.69 eV off for electrons, against 0.64, and 0.87 for holes, against 0.92. Without silica, both were about twice as far off as predicting no change. Against internal photoemission, the conduction edges of insulators other than silica lay 0.5 eV too low on silicon, on average, and 0.5 eV too high on germanium. Barriers for holes were 0.7 eV too high on average, and Al₂O₃'s and HfO₂'s on silicon 0.9 to 2.3 eV too high. Nine of the alloy channels weren't compared, SiGe among them. The channel's gap, which the barrier for electrons subtracts, is unchecked, as are the density, the permittivity and the bonds.", "properties": {}}, "caveats": ["The potential feels no long-range field, and it sets where the ions near the interface end up, and so the interface's dipole. Melting eight pairs again in r²SCAN moved their mean barriers by up to 0.7 eV, and the standard errors leave that out.", "A stack has a gap if r²SCAN gives it over 0.3 eV at its one k-point. The others are averaged in, and the mean is unsound if they are the majority.", "By our own rule, a cell is partly crystallised if its cations' strongest Bragg peak is over half a perfect crystal's. Glassy ones have 0.15 to 0.4 of it, and some lie between.", "The hybrid's gaps of these glasses can miss those of real films by about 2 eV either way. Silica's is 9.9 eV against a measured 8.9 (Afanas'ev and Stesmans, 2000)."], "this_stack": {"electron_barrier_ev": 2.907, "hole_barrier_ev": 2.234, "r2scan_gap_at_one_k_point_ev": 0.303}, "mean_of_all_stacks": {"electron_barrier_ev": null, "hole_barrier_ev": null, "percent_with_a_gap": 20.0}, "partly_crystallised": false, "strongest_bragg_peak_of_the_cations": 0.194, "mean_atom_of_the_channel_faces": {"bonds_to_insulator_anions": 1.75, "bonds_to_insulator_cations": 0.188, "bonds_along_the_face": 0.25, "share_with_under_four_bonds": 0.062}, "largest_force_left_ev_angstrom": 0.055, "quench_ps": 13.8, "structure_from_learned_potential": {"lattice_angstrom": [[11.229, 0.0, 0.0], [0.0, 11.229, 0.0], [0.0, 0.0, 32.553]], "sites_fractional": [["Ge", 0.9792, 0.9689, 0.4275], ["Ge", 0.3032, 0.2967, 0.4331], ["Ge", 0.9904, 0.4901, 0.4295], ["Ge", 0.2976, 0.7931, 0.4326], ["Ge", 0.493, 0.0017, 0.4272], ["Ge", 0.801, 0.2721, 0.4351], ["Ge", 0.4648, 0.4694, 0.4335], ["Ge", 0.7632, 0.778, 0.4273], ["Ge", 0.3732, 0.136, 0.3861], ["Ge", 0.3807, 0.6274, 0.3884], ["Ge", 0.8856, 0.1271, 0.3856], ["Ge", 0.868, 0.6227, 0.3869], ["Si", 0.139, 0.3816, 0.3897], ["Si", 0.1343, 0.8731, 0.3878], ["Si", 0.6351, 0.3767, 0.3939], ["Si", 0.6312, 0.8897, 0.384], ["Si", 0.2482, 0.0037, 0.3457], ["Si", 0.2519, 0.5063, 0.3456], ["Si", 0.7544, 0.0089, 0.3437], ["Si", 0.7445, 0.4976, 0.3462], ["Ge", 0.0133, 0.2561, 0.3458], ["Ge", 0.0046, 0.7481, 0.3463], ["Ge", 0.5108, 0.2564, 0.3466], ["Ge", 0.5071, 0.754, 0.3453], ["Ge", 0.1264, 0.1236, 0.3018], ["Ge", 0.3736, 0.3764, 0.3018], ["Ge", 0.1264, 0.6236, 0.3018], ["Ge", 0.3736, 0.8764, 0.3018], ["Ge", 0.6264, 0.1236, 0.3018], ["Ge", 0.8736, 0.3764, 0.3018], ["Ge", 0.6264, 0.6236, 0.3018], ["Ge", 0.8736, 0.8764, 0.3018], ["Ge", 0.0014, 0.9986, 0.2578], ["Ge", 0.2486, 0.2514, 0.2578], ["Ge", 0.0014, 0.4986, 0.2578], ["Ge", 0.2486, 0.7514, 0.2578], ["Ge", 0.5014, 0.9986, 0.2578], ["Ge", 0.7486, 0.2514, 0.2578], ["Ge", 0.5014, 0.4986, 0.2578], ["Ge", 0.7486, 0.7514, 0.2578], ["Ge", 0.3736, 0.1236, 0.2146], ["Ge", 0.3736, 0.6236, 0.2146], ["Ge", 0.8736, 0.1236, 0.2146], ["Ge", 0.8736, 0.6236, 0.2146], ["Si", 0.1264, 0.3764, 0.2146], ["Si", 0.1264, 0.8764, 0.2146], ["Si", 0.6264, 0.3764, 0.2146], ["Si", 0.6264, 0.8764, 0.2146], ["Si", 0.2486, 0.9986, 0.1725], ["Si", 0.2486, 0.4986, 0.1725], ["Si", 0.7486, 0.9986, 0.1725], ["Si", 0.7486, 0.4986, 0.1725], ["Ge", 0.0014, 0.2514, 0.1725], ["Ge", 0.0014, 0.7514, 0.1725], ["Ge", 0.5014, 0.2514, 0.1725], ["Ge", 0.5014, 0.7514, 0.1725], ["Ge", 0.1264, 0.1236, 0.1294], ["Ge", 0.3736, 0.3764, 0.1294], ["Ge", 0.1264, 0.6236, 0.1294], ["Ge", 0.3736, 0.8764, 0.1294], ["Ge", 0.6264, 0.1236, 0.1294], ["Ge", 0.8736, 0.3764, 0.1294], ["Ge", 0.6264, 0.6236, 0.1294], ["Ge", 0.8736, 0.8764, 0.1294], ["Ge", 0.0042, 0.9972, 0.0848], ["Ge", 0.2478, 0.2514, 0.0844], ["Ge", 0.0068, 0.4933, 0.0852], ["Ge", 0.2609, 0.7398, 0.0863], ["Ge", 0.4919, 0.0005, 0.0839], ["Ge", 0.7553, 0.2455, 0.0845], ["Ge", 0.5075, 0.4934, 0.0824], ["Ge", 0.7496, 0.748, 0.0841], ["Ge", 0.3641, 0.1271, 0.0382], ["Ge", 0.3756, 0.6139, 0.0387], ["Ge", 0.8801, 0.1182, 0.0387], ["Ge", 0.8682, 0.6025, 0.0413], ["Si", 0.1434, 0.3864, 0.0402], ["Si", 0.1348, 0.8644, 0.0476], ["Si", 0.645, 0.373, 0.0394], ["Si", 0.6186, 0.8721, 0.0438], ["Si", 0.2365, 0.9799, 0.9995], ["Si", 0.289, 0.4932, 0.9841], ["Si", 0.7266, 0.0041, 0.0023], ["Si", 0.8037, 0.4428, 0.9924], ["Ge", 0.9742, 0.298, 0.0054], ["Ge", 0.0057, 0.7385, 0.0099], ["Ge", 0.5278, 0.2355, 0.9994], ["Ge", 0.5239, 0.7252, 0.9961], ["O", 0.0605, 0.2435, 0.9393], ["Si", 0.9315, 0.3509, 0.5145], ["Al", 0.4384, 0.9749, 0.5079], ["O", 0.2956, 0.7769, 0.6062], ["Si", 0.893, 0.3146, 0.6516], ["Al", 0.6104, 0.6234, 0.4973], ["N", 0.2041, 0.5192, 0.5913], ["O", 0.0696, 0.0419, 0.4645], ["O", 0.8962, 0.2767, 0.8803], ["Si", 0.6285, 0.1651, 0.4963], ["O", 0.2574, 0.7284, 0.4794], ["O", 0.5972, 0.0104, 0.7153], ["N", 0.5162, 0.1845, 0.6159], ["N", 0.3043, 0.3658, 0.8977], ["Si", 0.1511, 0.1226, 0.9334], ["Al", 0.9158, 0.8907, 0.7611], ["N", 0.619, 0.6083, 0.6352], ["O", 0.3284, 0.9018, 0.8993], ["N", 0.2314, 0.3097, 0.5582], ["Si", 0.8438, 0.5099, 0.7971], ["Si", 0.1745, 0.757, 0.7654], ["O", 0.7653, 0.7156, 0.923], ["Si", 0.3955, 0.1507, 0.6469], ["Si", 0.9825, 0.8694, 0.8571], ["N", 0.4839, 0.7613, 0.9424], ["O", 0.5859, 0.3073, 0.5021], ["O", 0.1725, 0.0784, 0.534], ["O", 0.3654, 0.1466, 0.8515], ["O", 0.0579, 0.6279, 0.6698], ["Si", 0.3055, 0.8879, 0.6428], ["O", 0.0119, 0.2406, 0.6369], ["Al", 0.5358, 0.8682, 0.7061], ["N", 0.2945, 0.2837, 0.6515], ["Si", 0.8458, 0.8267, 0.9359], ["O", 0.8882, 0.5304, 0.7476], ["Al", 0.2691, 0.3766, 0.607], ["N", 0.642, 0.1115, 0.9822], ["Si", 0.67, 0.3889, 0.5327], ["N", 0.5096, 0.2474, 0.942], ["O", 0.8883, 0.6959, 0.5215], ["Si", 0.3641, 0.2896, 0.9392], ["O", 0.9769, 0.9609, 0.8153], ["O", 0.7267, 0.8665, 0.5328], ["N", 0.1174, 0.8426, 0.8815], ["N", 0.2312, 0.6588, 0.7311], ["Si", 0.1792, 0.6946, 0.6814], ["N", 0.3572, 0.4255, 0.7276], ["Si", 0.3823, 0.9147, 0.7765], ["O", 0.7516, 0.2887, 0.6347], ["Si", 0.3, 0.6292, 0.6092], ["O", 0.2433, 0.8918, 0.759], ["N", 0.5048, 0.9218, 0.5571], ["O", 0.6315, 0.6151, 0.9817], ["O", 0.4886, 0.6027, 0.7069], ["N", 0.4121, 0.0565, 0.7671], ["O", 0.108, 0.6768, 0.5346], ["O", 0.6824, 0.3262, 0.8444], ["Si", 0.6231, 0.8318, 0.5632], ["O", 0.5948, 0.676, 0.5533], ["O", 0.155, 0.4815, 0.9576], ["Al", 0.2679, 0.5825, 0.8351], ["O", 0.2301, 0.501, 0.5042], ["O", 0.3926, 0.1169, 0.5392], ["O", 0.5443, 0.0461, 0.8334], ["Si", 0.2305, 0.494, 0.9139], ["Al", 0.8629, 0.8472, 0.5104], ["Si", 0.4046, 0.3311, 0.6889], ["N", 0.8882, 0.295, 0.7059], ["N", 0.7352, 0.5971, 0.8185], ["N", 0.9744, 0.4878, 0.8201], ["N", 0.2917, 0.6053, 0.6612], ["Si", 0.9795, 0.6166, 0.5473], ["Al", 0.2675, 0.8038, 0.8595], ["N", 0.1874, 0.8457, 0.6737], ["N", 0.009, 0.2262, 0.7808], ["N", 0.581, 0.5725, 0.898], ["Al", 0.0393, 0.6265, 0.8411], ["N", 0.9244, 0.7402, 0.8402], ["O", 0.9522, 0.6348, 0.5954], ["N", 0.3463, 0.3545, 0.9865], ["O", 0.7032, 0.5094, 0.5098], ["Si", 0.3776, 0.4041, 0.7805], ["Si", 0.7029, 0.7317, 0.6468], ["O", 0.7759, 0.9097, 0.9687], ["N", 0.0126, 0.4639, 0.5368], ["O", 0.8034, 0.3336, 0.5396], ["N", 0.7064, 0.5102, 0.7083], ["Si", 0.811, 0.417, 0.7261], ["O", 0.4838, 0.5526, 0.4784], ["Si", 0.1668, 0.447, 0.5458], ["Al", 0.8254, 0.1318, 0.5271], ["Si", 0.6068, 0.3131, 0.6226], ["Si", 0.4463, 0.6408, 0.9102], ["Si", 0.585, 0.526, 0.6787], ["O", 0.9314, 0.9909, 0.5276], ["N", 0.8754, 0.8688, 0.4535], ["Si", 0.7861, 0.746, 0.8159], ["N", 0.9844, 0.7857, 0.9585], ["O", 0.4342, 0.8756, 0.665], ["N", 0.1299, 0.9943, 0.9594], ["Al", 0.5335, 0.0837, 0.5711], ["O", 0.359, 0.901, 0.8263], ["N", 0.6709, 0.1248, 0.5452], ["N", 0.6998, 0.1233, 0.8946], ["Si", 0.4556, 0.1457, 0.8064], ["N", 0.2512, 0.4405, 0.8084], ["Al", 0.4228, 0.0038, 0.8684], ["Si", 0.7702, 0.2183, 0.8637], ["N", 0.7837, 0.4769, 0.9442], ["N", 0.5101, 0.0031, 0.9173], ["Si", 0.9388, 0.6016, 0.6433], ["Si", 0.5944, 0.1207, 0.9311], ["N", 0.4432, 0.1873, 0.6971], ["O", 0.6642, 0.7274, 0.4643], ["N", 0.8086, 0.7719, 0.7644], ["N", 0.3923, 0.9028, 0.4565], ["Si", 0.5646, 0.566, 0.5892], ["N", 0.1749, 0.7063, 0.8139], ["Si", 0.0433, 0.0809, 0.5117], ["Si", 0.9781, 0.1725, 0.7299], ["N", 0.5248, 0.3935, 0.6614], ["Al", 0.1418, 0.9496, 0.7143], ["O", 0.6784, 0.8261, 0.6103], ["Al", 0.2838, 0.2944, 0.8476], ["Si", 0.2685, 0.1889, 0.5288], ["Si", 0.1663, 0.6273, 0.4923], ["O", 0.0542, 0.8275, 0.744], ["N", 0.285, 0.0471, 0.6374], ["N", 0.8379, 0.6916, 0.6655], ["N", 0.8029, 0.1198, 0.8259], ["O", 0.4213, 0.573, 0.5895], ["N", 0.9173, 0.9209, 0.9023], ["Al", 0.1508, 0.1658, 0.6545], ["O", 0.153, 0.5573, 0.8768], ["O", 0.3557, 0.9156, 0.9816], ["O", 0.3607, 0.2646, 0.7958], ["Al", 0.5961, 0.5418, 0.8431], ["N", 0.908, 0.3803, 0.4613], ["O", 0.0699, 0.604, 0.4561], ["O", 0.2871, 0.1595, 0.9388], ["Al", 0.074, 0.366, 0.8059], ["O", 0.7155, 0.8576, 0.838], ["N", 0.5729, 0.2116, 0.7744], ["N", 0.9023, 0.0482, 0.7481], ["O", 0.2641, 0.2322, 0.481], ["N", 0.3755, 0.6691, 0.8642], ["Al", 0.778, 0.6737, 0.7196], ["N", 0.5293, 0.075, 0.4744], ["O", 0.1172, 0.2975, 0.8537], ["O", 0.7625, 0.3826, 0.7764], ["Si", 0.3467, 0.5754, 0.709], ["Si", 0.4242, 0.8973, 0.9373], ["O", 0.0938, 0.1039, 0.8869], ["N", 0.7638, 0.1631, 0.4728], ["Si", 0.0295, 0.237, 0.8881], ["Si", 0.6283, 0.3347, 0.7967], ["N", 0.5178, 0.4431, 0.8029], ["O", 0.6548, 0.7726, 0.6931], ["N", 0.6058, 0.4174, 0.5803], ["Si", 0.5199, 0.115, 0.7346], ["N", 0.0965, 0.1069, 0.7035], ["Si", 0.6911, 0.5912, 0.935], ["O", 0.4665, 0.8245, 0.7528], ["N", 0.3405, 0.5706, 0.9398], ["Si", 0.9226, 0.1019, 0.7969], ["Al", 0.6941, 0.0103, 0.8489], ["O", 0.9127, 0.4577, 0.6457], ["Si", 0.0573, 0.8894, 0.9271], ["N", 0.9748, 0.209, 0.522]]}, "structure_after_r2scan": {"lattice_angstrom": [[11.229, 0.0, 0.0], [0.0, 11.229, 0.0], [0.0, 0.0, 32.553]], "sites_fractional": [["Ge", 0.9733, 0.9709, 0.4294], ["Ge", 0.2976, 0.2979, 0.4347], ["Ge", 0.9852, 0.4914, 0.4304], ["Ge", 0.2929, 0.7949, 0.4336], ["Ge", 0.4901, 0.0036, 0.4283], ["Ge", 0.7949, 0.2736, 0.4365], ["Ge", 0.4611, 0.4692, 0.4362], ["Ge", 0.7596, 0.7785, 0.4277], ["Ge", 0.3696, 0.1371, 0.3868], ["Ge", 0.3791, 0.6284, 0.3891], ["Ge", 0.882, 0.1295, 0.3862], ["Ge", 0.866, 0.624, 0.3872], ["Si", 0.1358, 0.3825, 0.3907], ["Si", 0.1297, 0.8755, 0.3883], ["Si", 0.6311, 0.3787, 0.394], ["Si", 0.6288, 0.8915, 0.3848], ["Si", 0.2471, 0.0036, 0.3462], ["Si", 0.2508, 0.5061, 0.3461], ["Si", 0.7533, 0.0084, 0.3441], ["Si", 0.7437, 0.4979, 0.3465], ["Ge", 0.0125, 0.2563, 0.3463], ["Ge", 0.0033, 0.7485, 0.3465], ["Ge", 0.5087, 0.2558, 0.3468], ["Ge", 0.5062, 0.7544, 0.346], ["Ge", 0.1264, 0.1236, 0.3018], ["Ge", 0.3736, 0.3764, 0.3018], ["Ge", 0.1264, 0.6236, 0.3018], ["Ge", 0.3736, 0.8764, 0.3018], ["Ge", 0.6264, 0.1236, 0.3018], ["Ge", 0.8736, 0.3764, 0.3018], ["Ge", 0.6264, 0.6236, 0.3018], ["Ge", 0.8736, 0.8764, 0.3018], ["Ge", 0.0014, 0.9986, 0.2578], ["Ge", 0.2486, 0.2514, 0.2578], ["Ge", 0.0014, 0.4986, 0.2578], ["Ge", 0.2486, 0.7514, 0.2578], ["Ge", 0.5014, 0.9986, 0.2578], ["Ge", 0.7486, 0.2514, 0.2578], ["Ge", 0.5014, 0.4986, 0.2578], ["Ge", 0.7486, 0.7514, 0.2578], ["Ge", 0.3736, 0.1236, 0.2146], ["Ge", 0.3736, 0.6236, 0.2146], ["Ge", 0.8736, 0.1236, 0.2146], ["Ge", 0.8736, 0.6236, 0.2146], ["Si", 0.1264, 0.3764, 0.2146], ["Si", 0.1264, 0.8764, 0.2146], ["Si", 0.6264, 0.3764, 0.2146], ["Si", 0.6264, 0.8764, 0.2146], ["Si", 0.2486, 0.9986, 0.1725], ["Si", 0.2486, 0.4986, 0.1725], ["Si", 0.7486, 0.9986, 0.1725], ["Si", 0.7486, 0.4986, 0.1725], ["Ge", 0.0014, 0.2514, 0.1725], ["Ge", 0.0014, 0.7514, 0.1725], ["Ge", 0.5014, 0.2514, 0.1725], ["Ge", 0.5014, 0.7514, 0.1725], ["Ge", 0.1264, 0.1236, 0.1294], ["Ge", 0.3736, 0.3764, 0.1294], ["Ge", 0.1264, 0.6236, 0.1294], ["Ge", 0.3736, 0.8764, 0.1294], ["Ge", 0.6264, 0.1236, 0.1294], ["Ge", 0.8736, 0.3764, 0.1294], ["Ge", 0.6264, 0.6236, 0.1294], ["Ge", 0.8736, 0.8764, 0.1294], ["Ge", 0.9958, 0.0019, 0.0849], ["Ge", 0.2504, 0.2458, 0.086], ["Ge", 0.0193, 0.4904, 0.0813], ["Ge", 0.2534, 0.7478, 0.0876], ["Ge", 0.4936, 0.9965, 0.0855], ["Ge", 0.7516, 0.2482, 0.0847], ["Ge", 0.5025, 0.499, 0.0828], ["Ge", 0.7506, 0.747, 0.084], ["Ge", 0.3585, 0.1148, 0.0416], ["Ge", 0.3727, 0.631, 0.0406], ["Ge", 0.8721, 0.1211, 0.037], ["Ge", 0.8655, 0.5964, 0.0406], ["Si", 0.1542, 0.3507, 0.0315], ["Si", 0.1217, 0.8652, 0.0483], ["Si", 0.6364, 0.3764, 0.0406], ["Si", 0.6186, 0.8737, 0.0439], ["Si", 0.2191, 0.9812, 0.0012], ["Si", 0.2692, 0.5324, 0.9867], ["Si", 0.7123, 0.0134, 0.0021], ["Si", 0.7875, 0.448, 0.9917], ["Ge", 0.96, 0.3002, 0.0014], ["Ge", 0.9931, 0.7393, 0.0091], ["Ge", 0.5156, 0.2311, 0.0065], ["Ge", 0.5173, 0.7361, 0.9958], ["O", 0.0302, 0.2554, 0.9433], ["Si", 0.92, 0.3578, 0.5159], ["Al", 0.4265, 0.9831, 0.5087], ["O", 0.2721, 0.7865, 0.6081], ["Si", 0.8718, 0.3243, 0.6531], ["Al", 0.6036, 0.6293, 0.4988], ["N", 0.1899, 0.5253, 0.5924], ["O", 0.0578, 0.0475, 0.4666], ["O", 0.8715, 0.2918, 0.8839], ["Si", 0.6157, 0.1731, 0.4974], ["O", 0.2484, 0.732, 0.48], ["O", 0.5737, 0.0181, 0.7175], ["N", 0.4949, 0.1929, 0.6173], ["N", 0.2646, 0.3743, 0.9056], ["Si", 0.1211, 0.1323, 0.938], ["Al", 0.8901, 0.9038, 0.7625], ["N", 0.5995, 0.618, 0.6363], ["O", 0.3076, 0.9101, 0.9011], ["N", 0.2164, 0.3158, 0.5594], ["Si", 0.8244, 0.5235, 0.7974], ["Si", 0.1507, 0.7679, 0.7671], ["O", 0.7475, 0.7201, 0.923], ["Si", 0.3738, 0.1596, 0.6488], ["Si", 0.9586, 0.8836, 0.8583], ["N", 0.472, 0.772, 0.9422], ["O", 0.5749, 0.316, 0.5025], ["O", 0.1598, 0.0833, 0.5356], ["O", 0.3384, 0.1612, 0.8549], ["O", 0.0368, 0.6348, 0.6725], ["Si", 0.2818, 0.8974, 0.6448], ["O", 0.9911, 0.25, 0.6384], ["Al", 0.5127, 0.876, 0.7079], ["N", 0.2716, 0.2912, 0.6542], ["Si", 0.8238, 0.8337, 0.9361], ["O", 0.8675, 0.5431, 0.748], ["Al", 0.2445, 0.381, 0.6093], ["N", 0.6234, 0.1216, 0.9832], ["Si", 0.657, 0.3958, 0.5345], ["N", 0.4709, 0.2642, 0.9517], ["O", 0.8771, 0.7056, 0.5231], ["Si", 0.3238, 0.3038, 0.9484], ["O", 0.9509, 0.9764, 0.8173], ["O", 0.709, 0.8711, 0.5314], ["N", 0.0946, 0.8589, 0.8825], ["N", 0.2093, 0.6693, 0.7331], ["Si", 0.1574, 0.704, 0.6831], ["N", 0.3346, 0.4355, 0.7299], ["Si", 0.3585, 0.9261, 0.7783], ["O", 0.7299, 0.2981, 0.6365], ["Si", 0.2816, 0.6384, 0.6108], ["O", 0.2202, 0.9022, 0.7606], ["N", 0.4901, 0.9302, 0.5579], ["O", 0.6167, 0.6191, 0.9817], ["O", 0.4662, 0.6132, 0.7081], ["N", 0.3884, 0.068, 0.769], ["O", 0.0967, 0.6833, 0.5352], ["O", 0.6626, 0.3517, 0.8453], ["Si", 0.6078, 0.8395, 0.5635], ["O", 0.5817, 0.6835, 0.5536], ["O", 0.1319, 0.5325, 0.9628], ["Al", 0.2459, 0.596, 0.8372], ["O", 0.2182, 0.506, 0.505], ["O", 0.3797, 0.1242, 0.5397], ["O", 0.5175, 0.0596, 0.8361], ["Si", 0.2055, 0.5138, 0.9177], ["Al", 0.8498, 0.8563, 0.5122], ["Si", 0.3826, 0.3413, 0.6908], ["N", 0.8673, 0.3066, 0.7073], ["N", 0.716, 0.6083, 0.8196], ["N", 0.9537, 0.5003, 0.8211], ["N", 0.2708, 0.6159, 0.6629], ["Si", 0.9677, 0.6249, 0.5487], ["Al", 0.2438, 0.8163, 0.861], ["N", 0.1637, 0.855, 0.6755], ["N", 0.985, 0.2382, 0.7827], ["N", 0.5625, 0.5779, 0.8984], ["Al", 0.0154, 0.6394, 0.8425], ["N", 0.9016, 0.7541, 0.8414], ["O", 0.9403, 0.6429, 0.5968], ["N", 0.2734, 0.3772, 0.9955], ["O", 0.6962, 0.5161, 0.5124], ["Si", 0.3567, 0.4149, 0.7829], ["Si", 0.6834, 0.7417, 0.6476], ["O", 0.7488, 0.9167, 0.9673], ["N", 0.9995, 0.4722, 0.5376], ["O", 0.7904, 0.3357, 0.5404], ["N", 0.6837, 0.5216, 0.7096], ["Si", 0.7898, 0.4293, 0.7266], ["O", 0.477, 0.5553, 0.4802], ["Si", 0.1546, 0.4536, 0.5467], ["Al", 0.812, 0.1453, 0.5296], ["Si", 0.5848, 0.322, 0.6242], ["Si", 0.4316, 0.6516, 0.9101], ["Si", 0.5628, 0.5369, 0.6798], ["O", 0.9168, 0.9989, 0.5295], ["N", 0.8683, 0.872, 0.4548], ["Si", 0.7624, 0.7595, 0.8173], ["N", 0.9619, 0.7962, 0.9595], ["O", 0.4103, 0.8846, 0.6673], ["N", 0.1071, 0.0016, 0.9622], ["Al", 0.5175, 0.0917, 0.5727], ["O", 0.3336, 0.9147, 0.8281], ["N", 0.6554, 0.1339, 0.5467], ["N", 0.6633, 0.1506, 0.8961], ["Si", 0.4304, 0.158, 0.8084], ["N", 0.2324, 0.4514, 0.8126], ["Al", 0.3957, 0.0174, 0.8706], ["Si", 0.7442, 0.2388, 0.8661], ["N", 0.7672, 0.48, 0.9432], ["N", 0.4806, 0.0221, 0.9204], ["Si", 0.9194, 0.6111, 0.6447], ["Si", 0.5626, 0.1411, 0.934], ["N", 0.4232, 0.1979, 0.6989], ["O", 0.6555, 0.7248, 0.4624], ["N", 0.7836, 0.7842, 0.7657], ["N", 0.3871, 0.9055, 0.4569], ["Si", 0.5464, 0.5755, 0.5901], ["N", 0.1517, 0.7177, 0.8159], ["Si", 0.03, 0.0872, 0.5138], ["Si", 0.9546, 0.1832, 0.7318], ["N", 0.5014, 0.4043, 0.6625], ["Al", 0.1181, 0.9589, 0.716], ["O", 0.6633, 0.835, 0.6104], ["Al", 0.2599, 0.3093, 0.8518], ["Si", 0.2544, 0.1951, 0.5302], ["Si", 0.1556, 0.6326, 0.4931], ["O", 0.0297, 0.839, 0.7463], ["N", 0.2624, 0.0567, 0.6396], ["N", 0.8182, 0.7023, 0.6663], ["N", 0.779, 0.1376, 0.8295], ["O", 0.4045, 0.5908, 0.5901], ["N", 0.8938, 0.9325, 0.9038], ["Al", 0.1287, 0.1738, 0.6571], ["O", 0.1291, 0.5714, 0.8797], ["O", 0.3327, 0.9124, 0.9819], ["O", 0.3378, 0.2758, 0.7985], ["Al", 0.5888, 0.5341, 0.8452], ["N", 0.8995, 0.384, 0.4622], ["O", 0.0609, 0.6093, 0.4563], ["O", 0.2529, 0.1737, 0.9486], ["Al", 0.0503, 0.3764, 0.8076], ["O", 0.695, 0.8746, 0.8397], ["N", 0.551, 0.2206, 0.7764], ["N", 0.8744, 0.0621, 0.7504], ["O", 0.2498, 0.2366, 0.4819], ["N", 0.3494, 0.6821, 0.8673], ["Al", 0.7566, 0.6848, 0.7206], ["N", 0.5163, 0.0838, 0.4749], ["O", 0.0916, 0.3105, 0.8561], ["O", 0.7422, 0.3939, 0.7769], ["Si", 0.3243, 0.5851, 0.7107], ["Si", 0.4051, 0.9056, 0.9384], ["O", 0.0688, 0.1196, 0.8912], ["N", 0.7525, 0.1688, 0.4748], ["Si", 0.0047, 0.2523, 0.8907], ["Si", 0.6071, 0.346, 0.7963], ["N", 0.4974, 0.4525, 0.804], ["O", 0.6333, 0.7834, 0.6936], ["N", 0.588, 0.4258, 0.5813], ["Si", 0.4974, 0.124, 0.7364], ["N", 0.0726, 0.1155, 0.7059], ["Si", 0.6746, 0.595, 0.9349], ["O", 0.4434, 0.8349, 0.7551], ["N", 0.3311, 0.5756, 0.9413], ["Si", 0.8967, 0.1161, 0.799], ["Al", 0.6683, 0.0276, 0.8509], ["O", 0.8902, 0.4677, 0.6467], ["Si", 0.0335, 0.9004, 0.9284], ["N", 0.9638, 0.2165, 0.5237]]}, "definitions": "The barrier for holes is the channel's valence edge less the insulator's, and that for electrons is the insulator's conduction edge less the channel's. By our own rule, the glass's valence edge passes over one filled level for every 20 anions, which in oxides usually puts it 0.2 to 0.7 eV under the highest, and with nitrogen can put it further. Its conduction edge passes over up to as many empty levels that are spread over fewer than ten atoms.", "notes_on_the_results": {"why_null": "Most of this design's stacks have no gap, so charge can cross their interfaces and pin the line-up. The mean barriers are left null, as are those of each stack with no gap."}, "run_times": ["r²SCAN and HSE06 on the channel's crystal in our DFT code (8 atoms): 227 s on 16 vCPUs (AMD EPYC).", "melt, quench and vibrations of the glass with PET-MAD, 6 runs (124 atoms): 2,562 to 3,800 s each on 4 vCPUs (AMD EPYC).", "r²SCAN relaxation of the glass in our DFT code, 6 runs (124 atoms): 82 to 322 s each on 16 vCPUs (AMD EPYC, Intel Xeon).", "levels of the glass in our DFT code, once with HSE06 and twice with dielectric-dependent PBE0, 6 runs (124 atoms): 240 to 288 s each on 16 vCPUs (AMD EPYC).", "melt and quench of the insulator on the channel with PET-MAD, 10 runs (257 atoms): 611 to 1,524 s each on 16 vCPUs (AMD EPYC, Intel Xeon).", "r²SCAN relaxation of the stack in our DFT code, 10 runs (257 atoms): 231 to 495 s each on 16 vCPUs (AMD EPYC, Intel Xeon)."]}